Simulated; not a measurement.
{"formula": "Sr2EuCu2RuO8", "space_group": "P4/mmm", "property": "electric field gradients and quadrupole couplings", "method": {"name": "r²SCAN+U (U = 3 eV on Cu)", "program": "dft", "known_error": "In our tests on 74 crystals, none a known magnet or with a U, 83 quadrupole couplings lay typically 10% from the measured ones, but small ones can be far off, and in four salts with nearly degenerate d orbitals Fe's Mössbauer splittings were mostly 1.6 to 3 times too large."}, "notes": ["The gradients are for atoms at rest. Vzz is the tensor's principal value of largest size. A coupling is the size of eQVzz/h, for the isotope's tabulated quadrupole moment Q (Stone, IAEA, INDC(NDS)-0833, 2021). A site's number counts its element's sites in the structure's order.", "Spin–orbit coupling is left out, which can move the gradients at and beside Eu. In our tests it moved some heavy elements' by next to nothing, and Bi's in Bi₂Se₃ by over half.", "The gradients are those of the magnetic state, whose order, uneven filling of the orbitals or slight distortion can give a site a gradient or an asymmetry that the structure's symmetry forbids. Where it makes a site's atoms differ, the largest is given. An NQR line leaves out the hyperfine field of that order, which would split it.", "The remaining notes are on the crystal's structure and ground state.", "r²SCAN puts Eu's filled 4f levels too high, which narrows the gap of a compound of divalent Eu or closes it, and its volume can be 5% too small. It also binds trivalent Eu too weakly, by about 0.6 eV for each Eu atom beyond its usual error, in our test against measurement.", "Beside the open 4f shell of trivalent Ce, Eu or Yb, the gap in r²SCAN+U usually opens at the 4f levels, and was 4 to 8 times too narrow in our tests on five oxides.", "r²SCAN+U can choose the wrong magnetic order, or give one to a crystal that really has none.", "Where Cu is beyond divalent, the gap and the moments can be false: r²SCAN with a U gave both to LaCuO₃, whose films are paramagnetic metals (Wang et al., arXiv:2504.07369, 2025)."], "caution": "The crystal's structure or ground state is in some doubt; see the notes after the results.", "structure": {"cell": {"a": 3.855, "c": 11.549}, "sites": [["Sr", "2g", 0, 0, 0.3067], ["Eu", "1a", 0, 0, 0], ["Cu", "2h", 0.5, 0.5, 0.1425], ["Ru", "1d", 0.5, 0.5, 0.5], ["O", "2e", 0, 0.5, 0.5], ["O", "2h", 0.5, 0.5, 0.3329], ["O", "4i", 0, 0.5, 0.1294]], "relaxed_in": "r²SCAN+U (U = 3 eV on Cu)", "starting_structure": "a calculated one from the Open Quantum Materials Database"}, "values": {"sites": {"Sr": {"Vzz_1e21_V_per_m2": 2.54, "asymmetry": 0.0, "isotope": "87Sr", "quadrupole_coupling_size_MHz": 18.8, "highest_NQR_line_MHz": 3.13}, "Eu": {"Vzz_1e21_V_per_m2": null}, "Cu": {"Vzz_1e21_V_per_m2": -10.9, "asymmetry": 0.0, "Vzz_axis": "along c", "isotope": "63Cu", "quadrupole_coupling_size_MHz": 57.7, "highest_NQR_line_MHz": 28.9}, "Ru": {"Vzz_1e21_V_per_m2": -13.3, "asymmetry": 0.0, "isotope": "101Ru", "quadrupole_coupling_size_MHz": 148, "highest_NQR_line_MHz": 44.5}, "O1": {"Vzz_1e21_V_per_m2": 10.8, "asymmetry": 0.15, "isotope": "17O", "quadrupole_coupling_size_MHz": 6.67, "highest_NQR_line_MHz": 1.99}, "O2": {"Vzz_1e21_V_per_m2": 6.75, "asymmetry": 0.0, "isotope": "17O", "quadrupole_coupling_size_MHz": 4.18, "highest_NQR_line_MHz": 1.25}, "O3": {"Vzz_1e21_V_per_m2": 9.09, "asymmetry": 0.25, "isotope": "17O", "quadrupole_coupling_size_MHz": 5.62, "highest_NQR_line_MHz": 1.67}}}, "ground_state": {"method": "r²SCAN+U", "program": "dft", "energy_above_hull_meV_per_atom": 12, "magnetic_order": "antiferromagnetic"}, "notes_on_the_results": {"notes": ["In 10²¹ V/m², Vzz comes out as −7.14 (asymmetry 0.00) at Eu. That isn't given as a value, since the f shell isn't half full, and this calculation can't be relied on for which of its orbitals are filled.", "By Löwdin's projections, Cu's d orbitals hold 9.31 electrons, and dxy + dx²−y² − (dxz + dyz)/2 − dz² is −0.54, with z along the axis of Vzz. These counts move charge from anions to cations, so they compare only between sites with like neighbours, and to about 0.03 electron. A positive imbalance makes Vzz more positive, but uneven p orbitals, which aren't counted, often outweigh it.", "The remaining notes are on the crystal's structure and ground state.", "Its Eu has a moment of about 6 μB, which marks it as trivalent, or nearly so. The real trivalent ion has no moment in its ground state, since its orbital moment, which is left out here, cancels its spin. r²SCAN+U also puts its one empty majority-spin 4f level at or just above the Fermi level, which closes any real gap or makes it far too narrow.", "The electrons with a U may settle in several states, and this is the lowest that a search found in this cell.", "The ground state leaves out spin–orbit coupling, which is strong on Ru, and can change or remove the moments, and with them the order and any gap."]}, "run_times": {"this_property": ["r²SCAN+U single point with electric field gradients (28 atoms, 128 k-points, spin-polarised): 65 s on 16 vCPUs (AMD EPYC).", "r²SCAN+U single point (28 atoms, 128 k-points, spin-polarised): 63 s on 16 vCPUs (AMD EPYC).", "Together these used 34 vCPU-minutes."]}}